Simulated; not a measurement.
{"step": "Ni(Cp)* + O* → Ni* + cyclo[CH(O)CHCHCHCH]*", "abbreviations": {"Cp": "cyclopentadienyl, C5H5"}, "face": "Ni(111)", "about": "Part of a network of reactions for the thermal atomic layer deposition of Ni on itself. The slab was cut from the crystal at rev-vdW-DF2's lattice (a = 3.497 Å), and is 6.1 Å thick, with its lowest 50% of atoms held. It's a magnet in rev-vdW-DF2, with up to 0.7 μB on an atom, and the learned potentials that proposed its structures take no spin. In rev-vdW-DF2's tests of this slab with Cl, CO and an adatom, a finer k-mesh than the energies' moved an energy of adsorption by up to 0.01 eV (0.8%), a wider cell (where the site was the same) by 0.007 eV (0.4%), and more held layers by 0.01 eV (0.6%), where the percentages are of those energies' mean size. r²SCAN+rVV10 makes the clean slab a stronger magnet than rev-vdW-DF2 does (0.81 μB an atom against 0.65), and can stand apart on it: counted from CH₄ and H₂, it puts a C atom 0.48 eV higher, against at most 0.13 on the pure metals without spin.", "method": "Plane-wave PAW DFT in our DFT code. rev-vdW-DF2 made the structures and vibrations, from starts that learned potentials proposed, and r²SCAN+rVV10, optB88-vdW and RPBE are single points on those structures. optB88-vdW is close kin to rev-vdW-DF2, so their agreement shows little, and RPBE has no dispersion, so it binds large fragments too weakly. A star marks what is adsorbed. Each fragment is alone in its cell on a clean face, where a film that grows is crowded and rough. Energies are electronic, with no zero-point energy unless they say so. The slab is Ni64, with its lowest 32 atoms held, in a cell of 0.85 nm² by 22.5 Å, with a dipole correction. Its k-mesh is 2×2 shifted for structures and 3×3 shifted for energies, which are extrapolated from a Gaussian smearing of 0.2 eV. Each energy had a search for lower electronic states. rev-vdW-DF2's also tested for a magnet, and the other methods have spin only where it found one. Wavenumbers are with the slab held still, so by the reduced mass the stretch of a bond to one of its atoms is too low, by up to about half where that atom is much the lighter. Reactants and products are each at their lowest found, and apart, from runs that aren't among those timed here. Atoms count as bonded within 1.22 times the sum of their covalent radii plus 0.1 Å, and hollows of different stacking aren't told apart.", "search": "The learned potential PET-MAD began 64 scans, and refined the lowest. Another learned potential climbed from 32 copies of the lowest tops. DFT tried 4 of the lowest paths, and a lower one may exist. Moves between sites and conformers are taken to be faster than the step. One calculator jumped between all these structures, which is the likely cause of any warning on its trajectory's energy.", "known_errors": ["Against 15 barriers of small molecules on Ru, Rh, Ir and NiAl, derived from measurements (three are those of functionals that match molecular beams, one of them RPBE), the mean absolute error was 0.41 eV (46% of the mean size) in rev-vdW-DF2, 0.50 (55%) in r²SCAN+rVV10, 0.35 (39%) in optB88-vdW and 0.16 (18%) in RPBE. On average rev-vdW-DF2 put the 7 from the gas 0.56 eV (77%) too low, the 5 splittings on the surface 0.29 eV (31%) too low and the 3 recombinations 0.28 eV (22%) too high. In rev-vdW-DF2, 29 differences between them of over 0.2 eV (0.87 on average) were 58% off, and 86% had the right sign. So rev-vdW-DF2 missed our pass mark (0.2 eV and 25%, with differences under 50% off and 85% right in sign). RPBE met it. Trends between faces are barely tested. No measured case had a halogen, a precursor or a large ligand, or was on Mo or a silicide.", "In all 26 whole reactions that were checked against tabulated enthalpies (of metal halides, carbonyls and RuO₄), all four methods put the way from the gaseous precursor to the film too far uphill, by a mean 1.6 to 1.9 eV a molecule (47% to 57% of the mean size). Their spread doesn't show this error, and how it's shared among the steps is unknown.", "A random 162 steps were searched again on PET-MAD alone, about three times as hard and from another seed. In rev-vdW-DF2 its top was over 0.1 eV lower (about 14% of a typical barrier) in 24, and that much higher in 11. Only 10 of the lower ones were converged saddles that lead to the products, and those were at most 0.5 eV lower.", "As a test of the program alone, VASP made r²SCAN+rVV10 single points on the same structures for 1099 steps of smaller fragments without spin. Its barriers differed from our DFT code's by a mean 0.004 eV (0.6% of their mean size), and by at most 0.03."], "outcome": "On the lowest proposed path DFT couldn't converge this step's saddle, so the barrier is only an estimate, which may be too high or too low. The top is no stationary point: DFT relaxed it with its reacting coordinates held where PET-MAD's path was highest, and with springs on any other bond within the adsorbate that was about to part. Its distances from the slab were held too, as a first relaxation slid away from that point or was otherwise unsound. ", "reaction_energy_eV": {"rev-vdW-DF2": 1.22, "r²SCAN+rVV10": 1.24, "optB88-vdW": 1.27, "RPBE": 1.85, "range": "0.63 eV, 45% of their mean size (0.05 eV without RPBE)", "signs": "agree"}, "in_rev-vdW-DF2": {"apart": {"Ni(Cp)*": "Ni to 3 Ni", "O*": "O to 3 Ni", "Ni*": "Ni to 3 Ni", "cyclo[CH(O)CHCHCHCH]*": "O to 2 Ni; C to 1 Ni (×4)"}, "at_the_top": {"bonds_to_the_slab_Å": {"Ni1–Ni(s)": [2.21, 2.34, 2.56], "C4–Ni(s)": [2.15], "C6–Ni(s)": [2.04], "C8–Ni(s)": [1.93], "O12–Ni(s)": [1.93, 1.94]}, "own_bonds_Å": {"Ni1–C2": 1.86, "C2–C4": 1.46, "C4–C6": 1.45, "C6–C8": 1.46, "C2–C10": 1.55, "C8–C10": 1.55, "C10–O12": 1.41}, "bader_charge_e": -0.65, "bader_charges_e": {"Ni1": 0.21, "C2": -0.16, "C4": -0.11, "C6": -0.16, "C8": -0.14, "C10": 0.53, "O12": -1.02}, "work_function_eV": {"clean": 5.33, "with_it": 4.17}, "d_band_centre_of_the_bonded_atoms_when_clean_eV": -1.46, "moment_of_the_cell_μB": {"clean": 41.45, "with_it": 41.01}, "largest_move_of_a_slab_atom_Å": 0.14, "wavenumbers_cm-1": "51 79 93 125 195 218 242 332 356 368 437 497 595 665 716 739 755 816 844 897 909 948 989 1001 1014 1151 1194 1228 1252 1283 1317 2803 2816 2884 3003 3077"}}, "run_times": ["a search for a fragment's poses with the learned potential PET-MAD (75 atoms): 596 s on 16 vCPUs (AMD EPYC).", "a search for a step's saddles with the learned potential PET-MAD (76 atoms): 6,213 s on 16 vCPUs (Intel Xeon).", "rev-vdW-DF2 search for a saddle and its ends in our DFT code, with the learned potential PET-MAD choosing the steps (76 atoms): 9,482 s on 16 vCPUs (Intel Xeon).", "rev-vdW-DF2 relaxation of a slab in our DFT code (64 atoms): 78 s on 16 vCPUs (AMD EPYC).", "rev-vdW-DF2 single point on a slab in our DFT code, with a search for lower electronic states, 3 runs (64 to 76 atoms): 145 to 198 s each on 16 vCPUs (AMD EPYC, Intel Xeon).", "r²SCAN+rVV10 single point on a slab in our DFT code, with a search for lower electronic states, 2 runs (64 to 76 atoms): 550 to 1,151 s each on 16 vCPUs (Intel Xeon).", "optB88-vdW single point on a slab in our DFT code, with a search for lower electronic states, 2 runs (64 to 76 atoms): 158 to 229 s each on 16 vCPUs (AMD EPYC).", "RPBE single point on a slab in our DFT code, with a search for lower electronic states, 2 runs (64 to 76 atoms): 191 to 316 s each on 16 vCPUs (AMD EPYC, Intel Xeon).", "searches for saddles and their ends with a learned potential, and not DFT (76 atoms): 17 s on one shared H100.", "rev-vdW-DF2 relaxation of a held top in our DFT code, with the learned potential PET-MAD choosing the steps (76 atoms): 190 s on 16 vCPUs (AMD EPYC).", "rev-vdW-DF2 force constants of an adsorbate by finite differences in our DFT code, 2 runs (76 atoms): 1,048 to 1,075 s each on 16 vCPUs (AMD EPYC)."]}